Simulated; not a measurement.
{"formula": "Hf2CuAg3", "space_group": "P4mm", "property": "Bader charges", "method": {"name": "r²SCAN, with Bader's analysis of the density", "program": "our DFT code", "known_error": "In our tests on over 100 crystals, our DFT code's and VASP's mean charges of an element differed by 0.01 e in the median, and by about 0.3 e at most, in perchlorates, where our DFT code's match a calculation with all the electrons."}, "notes": ["Sites are numbered by element in the order of the structure's list, and are given only where an element's atoms differ by 0.05 e or more.", "A Bader charge is not an oxidation state: in a salt it's usually smaller, and in an alloy it also counts how the atoms share the space.", "Our own script averages the atoms' charges, and gives any maximum of the density on a bond between two like atoms of a non-metal or metalloid to those atoms.", "Electrons between the atoms, as in an electride, count as an atom's unless the density has a maximum there.", "The values leave out spin–orbit coupling."], "caution": "The crystal's structure or ground state is in some doubt; see the notes after the results.", "structure": {"cell": {"a": 3.439, "c": 8.904}, "sites": [["Hf", "1a", 0, 0, 0], ["Hf", "1b", 0.5, 0.5, 0.4845], ["Cu", "1a", 0, 0, 0.3263], ["Ag", "1a", 0, 0, 0.6613], ["Ag", "1b", 0.5, 0.5, 0.1758], ["Ag", "1b", 0.5, 0.5, 0.8225]], "relaxed_in": "r²SCAN", "starting_structure": "a calculated one from the Open Quantum Materials Database"}, "values": {"mean_charges_e": {"Hf": 1.48, "Cu": -0.64, "Ag": -0.78}, "charges_of_unlike_sites_e": {"Ag1": -0.74, "Ag2": -0.84, "Ag3": -0.75}, "mean_basin_volumes_Å3": {"Hf": 15.1, "Cu": 16.1, "Ag": 19.7}}, "ground_state": {"method": "r²SCAN", "program": "our DFT code", "energy_above_hull_meV_per_atom": 105, "magnetic_order": "ferromagnetic", "kind_of_order_is_decided_in_this_method": false}, "notes_on_the_results": {"notes": ["The remaining notes are on the crystal's structure and ground state.", "The magnetic order is undecided, since the lowest states are too close to rank with confidence. DFT often gives a metal weak moments that the real one lacks, so this one's may not be real."]}, "run_times": {"this_property": ["Our DFT code, r²SCAN single point with Bader charges (6 atoms, 784 k-points, spin-polarised): 5.5 min on 4 vCPUs (Intel Xeon)."]}}